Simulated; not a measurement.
{"property": "capture of carriers at a defect's level", "host": "β-Si₃N₄", "formula": "Si3N4", "space_group": "P6_3/m", "defect": "a vacancy of N", "symbol": "v_N", "level": "(-1/-2)", "lies_on": "site 2 of N's 2 kinds (3 Si at a mean 1.74 Å in the crystal)", "series": ["Capture at the levels of v_N in β-Si₃N₄", "Capture at the (-1/-2) level of v_N in β-Si₃N₄, alone and with a neighbouring defect", "Capture at the (-1/-2) level of defects on a site of N in β-Si₃N₄", "Capture at the (-1/-2) level of a vacancy on an anion's site, in several hosts"], "method": "Every value is calculated by DFT, and not measured, in our plane-wave PAW DFT code. Each is under its method's name: the screened hybrid HSE06; DD-r²SCAN, which is r²SCAN with a share of 1/ε∞ = 0.248 of unscreened exact exchange; the middle-range hybrid HISS; or plain r²SCAN, whose gap is too narrow. The cell has 168 sites, on r²SCAN's lattice, with one mean-value k-point and smooth cutoffs centred on 480 eV (HSE06 and HISS) and 510 eV (DD-r²SCAN and r²SCAN). Each charge's start came from a search of many sites, shapes and spins in r²SCAN and HSE06, on an earlier build. HSE06 relaxed those starts. To find two states that a downhill path joins, one charge's structure is then given the other charge and relaxed. Each method relaxed both states at those spins, and followed each along the line through the minima, with closed shells kept unpolarised. Lower electronic states were searched for at both minima's structures, and not at the other points. The points take a looser SCF tolerance than the default, which moved a test's energy by under 0.2 meV. Where the carrier leaves its orbital on the defect, the difference of the two curves is extended as a straight line. Levels have Kumagai and Oba's correction (Phys. Rev. B 89, 195205), and count from that method's own band edges. The ions beyond the cell are added, as a second vibration that a point charge displaces, to the relaxation energies, Huang–Rhys factors, light, barriers and cross-sections. Cross-sections follow Alkauskas, Yan and Van de Walle (Phys. Rev. B 90, 075202), on each method's anharmonic curves. All take HSE06's electron–phonon coupling with the bands within 26 meV of the edge, uncorrected for the cell's charge, and a point charge's Sommerfeld factor at HSE06's harmonic mean mass. That analysis is by our own code. There is no spin–orbit coupling, dispersion term, vibrational entropy or narrowing of the gap by vibrations.", "lab_check": {"result": "This kind missed most of the marks that were set before it was compared with measurements. Only its levels passed. The figures are HSE06's, mostly for Si, Ge and GaN, and no gate oxide or silicon nitride was checked.", "levels": "Passed in HSE06 and DD-r²SCAN, and missed in the other two. 55 of 57 were found, and missed by 0.13 eV on average (10% of the gap), and by up to 0.67. DD-r²SCAN's missed by 0.13, HISS's by 0.18 and r²SCAN's by 0.28. Differences within a host missed by 0.14 eV, which is 90% of their mean size, though those over 0.2 eV had the right sign in 93% of pairs. The only three in oxides (Ga₂O₃ and ZnO) were all about 0.4 eV too shallow (34 to 71% of their depth). HSE06's gaps of GaN and AlN are 8% too narrow, and the other hybrids' 5 to 16% too wide. Oxides' gaps may be further off.", "relaxation_energies": "Missed. 20 were too large by 0.17 eV on average (53% of the measured mean), as an offset and not a factor, and the other hybrids' were larger still. In GaN about 0.07 eV of that comes from how the measured ones are defined. Changes within a host were good to 28%, and those over 0.1 eV had the right sign in 96% of pairs. Ten phonon energies were 37% too low, largely as they leave out the ions beyond the cell.", "light": "Missed. All 16 energies were too low, by 0.45 eV on average (17%; DD-r²SCAN's missed by 12% and HISS's by 11%) and by up to 1.3 in ZnO, though changes over 0.2 eV within a host all had the right sign. Ten widths in GaN were within 11% on average, but their order was unreliable.", "cross_sections": "Missed badly. 30 of 44 got a value. The 16 that release under three times their relaxation energy were off by a median factor of 10, and by up to 10⁵. The other 14 were off by a median factor of about 6,000, and by up to 10¹⁰ or more, nearly all too low, as were all 7 at attractive centres.", "barriers": "Missed. The cross-sections' own had a value for only 11, which missed by 0.02 eV on average, or as much as their size. Of the 16 classical barriers on the curves, 8 were under 0.1 eV, and the rest were 0.12 to 2.3 eV. So a high barrier or a small cross-section here doesn't show that the real capture is slow."}, "known_error": "A random sample, of 69 levels of 25 defects, was repeated in HSE06 in a cell about twice as large, at one k-point. In gaps over 2 eV the levels moved by 0.3% of the gap on average, the relaxation energies by 1.5% of their mean and the barriers by 5% of theirs. In narrower gaps those were 1.3%, 7% and 27%, the last mostly in a few cases. Cross-sections typically moved under twofold, but at worst by over 10⁵ (in Ge). By the later, fuller set of those repeats, about one in nine distances between the minima, and one in seven Huang–Rhys factors, moved by 10% or more. Searching 26 crossings in all coordinates changed their barriers by about 20% of their mean, and lowered 5 by over 0.1 eV. In a small cell, VASP's HSE06 repeated 172 sums of the two relaxation energies to 0.3% of their mean in the wider gaps, and to 0.5% in the narrower. In one more it ended in another electronic state, and was 55% higher. A barrier that rests on an extended curve is rough. Searching 61 defects again, with three times the random moves, found a lower state at 7 of their 183 stable charges (4%).", "definitions": "Q is the mass-weighted distance along the straight line from the higher charge's minimum (x = 0) to the lower's (x = 1). A charge's relaxation energy is its energy at the other's structure above its own minimum. Its phonon energy is from the cell's curvature along Q about that minimum, and its Huang–Rhys factor counts the phonons in its relaxation. A barrier on the curves is the least classical energy at which the two states meet, with the carrier at its band's edge. Tunnelling or a crossing off the line can make a real activation energy far lower, and a repulsive centre's field adds to it. Marcus's is (released − λ)²/4λ, for the mean relaxation energy λ, where the two are within twofold. A capture is inverted if it releases more than the final charge's relaxation energy. Light's energies are vertical ones, between the level and that band's edge. They're given where they lie in the gap and both charges keep the carrier on the defect, and don't show that it glows. A width is at half height, for a Gaussian. It takes one vibration along the line for all those in the cell, and so is narrower than they would give wherever soft and stiff ones both take part. A cross-section is for direct capture by many phonons alone, into one final structure, and is the coefficient over √(3kT/m), with the density-of-states mass. It leaves out capture through excited or hydrogen-like states, other vibrations, Auger capture and light, so a real one can be far larger. The carrier is taken to be in its band, though many oxides trap holes by themselves. A host's atom between the sites, with an empty site beside it, has sometimes just swung aside by about 1 Å, with its bonds whole. A small v is a vacancy.", "notes_with_values_in_HSE06_unless_they_name_another_method": ["Some of these results are doubtful; see the notes after them."], "band_gap_eV": {"HSE06": 5.77, "DD-r²SCAN": 6.95, "HISS": 6.62, "r²SCAN": 4.99}, "level_above_valence_band_eV": {"HSE06": 5.05, "DD-r²SCAN": 5.61, "HISS": 5.7, "r²SCAN": 4.32}, "distance_between_the_minima_u½Å": {"HSE06": 1.27, "DD-r²SCAN": 1.32, "HISS": 1.32, "r²SCAN": 1.25}, "longest_move_of_an_atom_Å": {"HSE06": 0.17, "DD-r²SCAN": 0.18, "HISS": 0.18, "r²SCAN": 0.17}, "part_of_each_relaxation_energy_from_ions_beyond_the_cell_eV": 0.21, "states": [{"charge": -1, "net_spin_μB": 0, "structure_in_HSE06": "A 3-fold site of N is empty. Of the host's other atoms, these have drawn together: Si–Si from 3.05 to 2.53 Å and Si–Si from 3.05 to 2.53 Å.", "relaxation_energy_eV": {"HSE06": 0.87, "DD-r²SCAN": 0.94, "HISS": 0.96, "r²SCAN": 0.85}, "phonon_energy_meV": {"HSE06": 59, "DD-r²SCAN": 60, "HISS": 61, "r²SCAN": 59}, "Huang_Rhys_factor": {"HSE06": 13.0, "DD-r²SCAN": 14.0, "HISS": 14.0, "r²SCAN": 13.0}}, {"charge": -2, "net_spin_μB": 1, "structure_in_HSE06": "A 3-fold site of N is empty. Of the host's other atoms, these have drawn together: Si–Si from 3.05 to 2.39 Å and Si–Si from 3.05 to 2.40 Å.", "relaxation_energy_eV": {"HSE06": 0.77, "DD-r²SCAN": 0.84, "HISS": 0.84, "r²SCAN": 0.77}, "phonon_energy_meV": {"HSE06": 56, "DD-r²SCAN": 57, "HISS": 57, "r²SCAN": 57}, "Huang_Rhys_factor": {"HSE06": 12.0, "DD-r²SCAN": 13.0, "HISS": 13.0, "r²SCAN": 12.0}}], "electron_capture": {"reaction": "v_N(-1) + e⁻ → v_N(-2)", "centre": "repulsive", "energy_released_eV": {"HSE06": 0.71, "DD-r²SCAN": 1.34, "HISS": 0.93, "r²SCAN": 0.67}, "barrier_rests_on_an_extended_curve_in": "DD-r²SCAN and HISS", "barrier_on_the_curves_eV": {"HSE06": 0.0, "DD-r²SCAN": 0.09, "HISS": 0.0, "r²SCAN": 0.0}, "Marcus's_barrier_eV": {"HSE06": 0.0, "DD-r²SCAN": 0.06, "HISS": 0.0, "r²SCAN": 0.01}, "emitted_light_eV": {"DD-r²SCAN": 0.5, "HISS": 0.08}, "absorbed_light_that_frees_the_carrier_eV": {"HSE06": 1.59, "DD-r²SCAN": 2.28, "HISS": 1.88, "r²SCAN": 1.52}, "direct_multiphonon_cross_section_at_300_K_cm²": {"HSE06": 6.8e-19, "DD-r²SCAN": 1.6e-19, "HISS": 7.1e-19, "r²SCAN": 6e-19}, "its_range_among_the_hybrids_in_decades": 0.6, "in_HSE06": {"coupling_eV_per_u½Å": 0.011, "coupling_taken_at": "v_N(-2)", "Sommerfeld_factor_at_300_K": 0.0019, "coefficient_at_300_K_cm³_per_s": 9.4e-12, "cross_section_cm²": {"150 K": 1.1e-19, "450 K": 1.5e-18}, "its_activation_energy_near_300_K_eV": 0.06}}, "hole_capture": {"reaction": "v_N(-2) + h⁺ → v_N(-1)", "centre": "attractive", "energy_released_eV": {"HSE06": 5.05, "DD-r²SCAN": 5.61, "HISS": 5.7, "r²SCAN": 4.32}, "barrier_on_the_curves_eV": {"HSE06": "over 2.5", "DD-r²SCAN": "over 2.5", "HISS": "over 2.5", "r²SCAN": "over 2.5"}, "Marcus's_barrier_eV": {"HSE06": "over 2.5", "DD-r²SCAN": "over 2.5", "HISS": "over 2.5", "r²SCAN": "over 2.5"}, "emitted_light_eV": {"HSE06": 4.18, "DD-r²SCAN": 4.67, "HISS": 4.74, "r²SCAN": 3.46}, "its_width_at_0_K_eV": {"HSE06": 0.61, "DD-r²SCAN": 0.63, "HISS": 0.64, "r²SCAN": 0.6}, "absorbed_light_that_frees_the_carrier_eV": {"DD-r²SCAN": 6.45, "HISS": 6.54}, "doubts_on_the_cross_section": "In HSE06 the capture releases over three times its relaxation energy, where one vibration gives far too little, and other routes usually take over. An attractive centre often captures much faster through its hydrogen-like states.", "direct_multiphonon_cross_section_at_300_K_cm²": {"HSE06": "under 1e-24", "DD-r²SCAN": "under 1e-24", "HISS": "under 1e-24", "r²SCAN": "under 1e-24"}, "in_HSE06": {"coupling_eV_per_u½Å": 0.0061, "coupling_taken_at": "v_N(-1)", "Sommerfeld_factor_at_300_K": 41.0}}, "agreement_between_methods": {"the_level_lies": {"in the gap's upper half": "HSE06, DD-r²SCAN, HISS and r²SCAN"}, "the_lower_barrier_on_the_curves_is": {"the electron's": "HSE06, DD-r²SCAN, HISS and r²SCAN"}, "the_electron's_capture_is": {"not inverted": "HSE06 and r²SCAN", "inverted": "DD-r²SCAN and HISS"}, "the_hole's_capture_is": {"inverted": "HSE06, DD-r²SCAN, HISS and r²SCAN"}, "range_of_λ_among_the_hybrids_as_percent_of_its_mean": 9}, "atoms_in_HSE06": {"orbital_that_takes_the_carrier": "By Löwdin's projections at x = 0.5 and one k-point, which can make like atoms differ, it has 40% on Si1 (mostly p), 10% on Si3 (mostly p) and 10% on Si2 (mostly p), and 3% on the half of the atoms that is furthest from the defect.", "bonds_and_near_distances_that_change_most_Å_from_-1_to_-2": ["Si1–Si2 2.527 → 2.396", "Si3–Si1 2.525 → 2.394", "Si1–N1 1.818 → 1.936", "Si1–N2 1.875 → 1.963", "N3–Si1 1.874 → 1.962", "Si3–Si2 3.048 → 2.971", "N2–Si4 1.735 → 1.701"], "shortest_distances_between_a_vacancy's_neighbours_Å": ["Si–Si 2.53 → 2.39 (3.05 in the perfect crystal)", "Si–Si 2.53 → 2.40 (3.05 in the perfect crystal)", "Si–Si 3.05 → 2.97 (2.91 in the perfect crystal)"], "columns": "atom | place at x = 0, in Å from the defect's middle | move to x = 1, in Å | moments at x = 0 and 1, in μB | Bader charges likewise", "nearest_atoms": ["Si1 | -1.15 0.51 0.00 | 0.06 -0.15 0.00 | 0.00 0.34 | 2.38 2.15", "Si2 | 0.68 -0.33 1.52 | -0.02 0.01 -0.04 | 0.00 0.11 | 2.01 1.79", "Si3 | 0.68 -0.33 -1.53 | -0.02 0.01 0.04 | 0.00 0.11 | 2.01 1.79", "N1 | -1.26 2.33 0.00 | -0.01 -0.04 0.00 | 0.00 0.02 | -2.37 -2.35", "N2 | -2.30 0.13 1.43 | -0.07 0.06 0.05 | 0.00 0.05 | -2.36 -2.36", "N3 | -2.30 0.13 -1.43 | -0.07 0.06 -0.05 | 0.00 0.04 | -2.36 -2.36", "Si4 | -1.58 0.68 2.90 | -0.01 0.01 0.00 | 0.00 0.02 | 3.18 3.19"]}, "curves_in_HSE06": {"columns": "x | Q in u½Å | the cell's energy in eV above its own minimum, of v_N(-1) | of v_N(-2). Brackets mark a point that the curve leaves out, as one charge's electrons are changing their state there or before it, and a dash one that wasn't obtained.", "points": ["-1.95 | -2.49 | 2.603 | –", "-1.43 | -1.83 | 1.401 | –", "-0.94 | -1.20 | 0.601 | –", "-0.46 | -0.58 | 0.141 | (1.085)", "0.00 | 0.00 | 0.000 | 0.564", "0.25 | 0.32 | 0.042 | 0.326", "0.50 | 0.64 | 0.168 | 0.148", "0.75 | 0.96 | 0.377 | 0.037", "1.00 | 1.27 | 0.667 | 0.000", "1.48 | 1.89 | 1.451 | 0.144", "1.99 | 2.53 | 2.561 | 0.601", "2.51 | 3.19 | 3.995 | 1.396", "3.06 | 3.90 | 5.809 | 2.590"]}, "host_crystal": {"primitive_cell_Å": ["0.0000 0.0000 -2.9061", "3.8027 -6.5865 0.0000", "-7.6055 0.0000 0.0000"], "supercell_matrix": [[0, 2, 1], [0, 1, -1], [-4, -1, 0]], "nearest_image_Å": 13.2, "means_over_directions_in_r²SCAN": {"optical_permittivity": 4.02, "static_permittivity": 7.75, "mean_longitudinal_optical_phonon_meV": 130}, "masses_of_one_band_and_valley_in_HSE06": {"electron": {"density_of_states": 0.71, "harmonic_mean": 0.47}, "hole": {"density_of_states": 1.0, "harmonic_mean": 0.96}}}, "notes_on_the_results": {"notes_with_values_in_HSE06_unless_they_name_another_method": ["This v_N(-2) lies 0.02 eV above the lowest that was found at that charge. The level between the two charges' lowest states is at 5.03 eV from the valence band's edge."]}, "run_times": ["HSE06 relaxation and search for lower electronic states in our DFT code, 2 runs (167 atoms): 19 s each on one H200.", "HSE06 relaxation and search for lower electronic states in our DFT code (167 atoms): 28 s on one H100.", "HSE06 in our DFT code: both charges' relaxations, the points of both curves, and the searches for lower electronic states (167 atoms): 101 s on one H200.", "HSE06 relaxation of the perfect supercell, and band edges in the primitive cell, in our DFT code (168 atoms): 27 s on one H200.", "HSE06 electron–phonon couplings with the band edges in our DFT code (167 atoms): 92 s on one H200.", "DD-r²SCAN in our DFT code: both charges' relaxations, the points of both curves, and the searches for lower electronic states (167 atoms): 136 s on one H200.", "DD-r²SCAN relaxation of the perfect supercell, and band edges in the primitive cell, in our DFT code (168 atoms): 17 s on one H200.", "HISS in our DFT code: both charges' relaxations, the points of both curves, and the searches for lower electronic states (167 atoms): 135 s on one H200.", "HISS relaxation of the perfect supercell, and band edges in the primitive cell, in our DFT code (168 atoms): 37 s on one H200.", "r²SCAN in our DFT code: both charges' relaxations, the points of both curves, and the searches for lower electronic states (167 atoms): 260 s on 32 vCPUs (AMD EPYC).", "r²SCAN relaxation of the perfect supercell, and band edges in the primitive cell, in our DFT code (168 atoms): 12 s on 32 vCPUs (AMD EPYC)."]}